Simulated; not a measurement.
{"material": "amorphous SiO₂/largely crystalline HfO₂ with an oxide layer of 75% W and 25% Ge", "family": "dipole layers between amorphous silica and largely crystalline hafnia", "design": {"dopant": "W", "codopant": "Ge", "share": 25}, "added_cations_1e14_per_cm2": {"Ge": 1.81, "W": 5.44}, "method": "Learned potentials made this structure. NEP89 quenched the two films, and PET-MAD relaxed them, and then, with every mass set to 25 u, melted the middle of the stack at 5000 K, held it at 3200 K for 4.5 ps, cooled it to 1400 K in 9 ps and then to 100 K, and relaxed it. r²SCAN at 500 eV (PAW, Γ point, dipole correction) then relaxed it for up to 12 steps, towards 0.12 eV/Å. Atoms tagged 0 stayed where the potentials put them, and those tagged 2 moved as one body. The undoped stacks' and crystalline oxides' values were calculated beforehand in the DFT code, with the same PAW files. A threshold shift is the vacuum step of a blank, which is the same stack with a layer of HfO₂, less this stack's.", "check_against_measurements": "This method missed its check: for six elements, differences between mean shifts were 0.32 V off, where 0.25 was allowed and predicting no change gives 0.44. That supports a large change's direction, and not its size. The other quantities are unchecked. No measured shift was compared for Ge. No measured shift was compared for W.", "limits": "There is no silicon channel, gate metal or fixed charge, and the layer was put at the interface by hand. The potentials have no explicit long-range electrostatics. PET-MAD's energies favour large dipoles more than r²SCAN's do, so it probably exaggerates differences between layers. The slab's free faces can set its gap. The melt's height is fixed by an assumed volume for each oxide, which the added thickness mostly repeats.", "note": "This is one small glass. Its step scatters from glass to glass by 0.6 to 1.2 V, depending on the layer, so only the mean of many is a prediction. A state's shares are as the DFT code divides it among the atoms, and another division would give other shares.", "zero_of_the_shifts": "The blank only adds HfO₂ to HfO₂, which should shift nothing, yet its vacuum step lies 0.26 ± 0.05 V from that of the stack with no layer, for an unknown cause. So the zero of these shifts is unsure by about that much, and those from the blank were mostly more negative than the measured ones.", "threshold_shift_of_all_cells_V": {"mean": -0.291, "standard_error": 0.09, "cells": 120, "mean_from_the_stack_with_no_layer": -0.028}, "r2SCAN": {"vacuum_step_hafnia_less_silica_eV": -1.858, "slab_gap_eV": 2.146, "highest_filled_state_shares": {"O": 0.97, "Si": 0.0, "Hf": 0.0, "W": 0.02, "Ge": 0.0}, "lowest_empty_state_shares": {"O": 0.38, "Si": 0.0, "Hf": 0.04, "W": 0.57, "Ge": 0.01}, "threshold_shift_V": 0.592, "largest_force_left_eV_per_angstrom": 0.106, "dopants": {"Ge": {"effective_coordination_number": 3.87, "oxygen_bond_angstrom": 1.751, "share_of_its_oxygens_on_Si": 0.5, "share_of_its_oxygens_on_Hf": 0.38}, "W": {"effective_coordination_number": 4.41, "oxygen_bond_angstrom": 1.836, "share_of_its_oxygens_on_Si": 0.28, "share_of_its_oxygens_on_Hf": 0.48}}, "Si_O_Si_bridges": 43, "oxygens_on_one_Si": 11, "O_O_bonds": 0}, "structure_from_the_learned_potentials": {"cell_angstrom": [10.5, 10.5, 30.0], "elements": "O O Si O O O O O O Si Si O Si Si Si O O O Si O O O Si O O O Si Si O O Si O O O Si O Si O O Si O O O O O Si O Si O Si Si O O Si Si Si O O O O O Si O O O O Si Si O O O O Hf O O Hf Hf O O Hf O O O Hf O O O O O O O O O Hf O O O Hf Hf O O Hf O Hf O O Hf O Hf O Hf O O O Hf O Hf Hf O O O O O Hf Hf O Hf Hf Hf Hf O O O O O O Hf O O O O Hf O O O O W O W O O O Ge O O O O O Ge O O W O O O O O W O O O W W O", "tags": "011110111000001011111011111000010110111000100010011000110110111011010101211221211111222112112222112221111222212121111222221121121111112211222222111111111111111111111111111111", "positions_angstrom": [[4.499, 5.243, 7.885], [2.116, 2.676, 9.403], [2.221, 1.863, 10.804], [3.293, 6.813, 12.825], [0.071, 8.261, 15.096], [5.368, 9.921, 7.715], [7.697, 9.855, 11.452], [8.852, 0.314, 9.523], [8.386, 5.454, 11.046], [0.792, 3.009, 8.535], [7.914, 2.068, 6.261], [8.447, 5.785, 8.394], [2.76, 0.124, 5.521], [0.438, 2.083, 5.75], [7.84, 6.334, 9.792], [2.792, 8.955, 5.107], [7.709, 3.943, 13.224], [8.156, 7.908, 9.964], [6.063, 2.594, 10.513], [6.244, 6.153, 9.688], [9.982, 9.389, 11.671], [0.823, 3.657, 5.366], [2.678, 6.686, 11.333], [5.705, 1.084, 9.752], [5.111, 10.148, 12.209], [7.58, 2.698, 9.984], [1.234, 4.365, 12.425], [3.788, 9.513, 7.908], [1.086, 4.467, 7.816], [6.609, 2.054, 5.256], [2.963, 7.455, 5.938], [3.736, 6.118, 10.254], [4.731, 3.863, 5.631], [3.386, 1.58, 16.189], [4.89, 5.331, 9.459], [4.02, 1.155, 5.102], [8.702, 5.051, 12.591], [8.616, 6.424, 13.452], [5.513, 9.003, 10.245], [8.201, 5.135, 6.937], [9.337, 1.757, 5.508], [6.716, 5.608, 6.368], [7.764, 1.318, 13.809], [8.079, 3.522, 6.965], [2.84, 0.066, 7.14], [6.01, 0.874, 8.13], [5.137, 3.798, 10.008], [5.057, 2.26, 5.788], [9.622, 5.495, 6.167], [8.945, 1.805, 10.152], [4.505, 10.379, 10.644], [3.342, 8.028, 7.415], [1.396, 0.926, 5.06], [5.08, 5.308, 6.356], [7.672, 7.685, 13.766], [6.83, 2.612, 13.448], [7.493, 1.018, 7.451], [10.464, 0.452, 13.942], [10.16, 4.387, 12.733], [1.676, 6.366, 5.955], [1.489, 5.581, 11.362], [6.262, 9.098, 11.676], [10.008, 2.828, 9.48], [4.261, 6.503, 5.557], [3.419, 9.896, 9.457], [6.016, 2.359, 12.075], [0.707, 5.04, 6.304], [8.964, 9.311, 10.258], [0.707, 1.94, 7.332], [8.419, 9.123, 13.861], [5.08, 1.998, 7.401], [1.24, 0.574, 10.769], [9.063, 4.668, 23.401], [3.817, 10.133, 19.259], [5.896, 6.06, 17.304], [3.811, 2.082, 24.506], [7.311, 2.082, 24.508], [2.099, 10.162, 21.231], [5.56, 6.031, 24.881], [5.542, 8.983, 19.354], [7.45, 7.589, 19.059], [2.072, 7.416, 20.917], [9.006, 7.556, 21.046], [5.67, 3.64, 19.619], [0.307, 8.805, 23.125], [9.064, 3.226, 24.93], [3.811, 8.804, 23.122], [0.05, 5.178, 19.274], [3.792, 7.572, 18.987], [3.815, 6.082, 22.922], [5.598, 7.525, 20.845], [5.743, 2.681, 14.627], [7.305, 8.803, 23.123], [9.056, 9.917, 23.408], [7.309, 6.084, 22.922], [9.056, 0.782, 24.88], [3.814, 4.958, 19.398], [0.197, 6.453, 20.814], [5.559, 9.921, 23.411], [7.315, 3.554, 23.114], [2.06, 3.224, 24.924], [9.092, 9.046, 19.52], [5.538, 2.183, 21.022], [3.848, 0.92, 20.839], [0.344, 10.278, 19.354], [0.311, 6.085, 22.921], [5.564, 4.67, 23.399], [5.56, 0.786, 24.887], [0.308, 7.328, 24.511], [9.099, 10.236, 21.274], [3.809, 7.328, 24.511], [5.522, 10.172, 21.236], [9.055, 8.472, 24.935], [2.014, 4.802, 21.145], [7.321, 1.067, 20.795], [2.104, 4.687, 13.751], [8.956, 3.672, 19.489], [0.309, 2.081, 24.505], [2.059, 6.029, 24.877], [3.813, 3.553, 23.112], [2.059, 0.782, 24.878], [0.307, 0.834, 22.921], [1.582, 8.783, 17.355], [7.34, 6.336, 20.804], [7.306, 7.328, 24.512], [0.927, 6.18, 16.691], [0.335, 1.068, 20.851], [2.059, 9.916, 23.406], [2.054, 8.901, 19.369], [3.876, 6.449, 20.777], [2.037, 4.175, 17.912], [7.296, 2.452, 19.237], [5.562, 4.981, 21.256], [0.239, 7.746, 19.217], [3.817, 0.834, 22.924], [2.059, 8.471, 24.933], [3.879, 5.445, 17.287], [9.056, 4.966, 21.257], [7.306, 0.834, 22.924], [0.311, 3.554, 23.11], [5.556, 8.475, 24.94], [2.063, 4.668, 23.399], [9.06, 6.031, 24.879], [5.562, 3.228, 24.926], [5.091, 3.706, 17.626], [7.307, 4.921, 19.374], [2.215, 3.523, 19.777], [0.599, 2.698, 19.443], [4.911, 2.342, 16.271], [2.14, 2.214, 21.205], [3.662, 2.471, 19.366], [9.108, 2.202, 20.915], [1.009, 9.371, 10.605], [3.734, 4.297, 15.691], [5.217, 5.225, 13.687], [10.401, 8.867, 9.374], [7.303, 10.136, 19.405], [9.545, 3.698, 17.463], [0.352, 4.802, 17.54], [2.182, 8.197, 11.041], [3.726, 6.779, 15.709], [0.059, 7.968, 16.76], [8.865, 6.667, 16.983], [6.516, 7.81, 12.622], [9.273, 1.564, 11.722], [6.996, 7.484, 15.225], [1.725, 2.913, 11.924], [7.121, 7.32, 17.07], [5.897, 1.173, 17.038], [9.209, 9.071, 17.428], [3.682, 1.279, 11.087], [9.06, 0.197, 13.051], [3.67, 5.645, 14.27], [6.086, 8.788, 17.367]]}, "structure_after_r2SCAN": {"cell_angstrom": [10.5, 10.5, 30.0], "elements": "O O Si O O O O O O Si Si O Si Si Si O O O Si O O O Si O O O Si Si O O Si O O O Si O Si O O Si O O O O O Si O Si O Si Si O O Si Si Si O O O O O Si O O O O Si Si O O O O Hf O O Hf Hf O O Hf O O O Hf O O O O O O O O O Hf O O O Hf Hf O O Hf O Hf O O Hf O Hf O Hf O O O Hf O Hf Hf O O O O O Hf Hf O Hf Hf Hf Hf O O O O O O Hf O O O O Hf O O O O W O W O O O Ge O O O O O Ge O O W O O O O O W O O O W W O", "tags": "011110111000001011111011111000010110111000100010011000110110111011010101211221211111222112112222112221111222212121111222221121121111112211222222111111111111111111111111111111", "positions_angstrom": [[4.499, 5.243, 7.885], [2.099, 2.676, 9.427], [2.218, 1.84, 10.815], [3.328, 6.754, 12.901], [0.196, 8.194, 15.289], [5.368, 9.921, 7.715], [7.722, 9.837, 11.511], [8.836, 0.28, 9.544], [8.452, 5.445, 11.063], [0.792, 3.009, 8.535], [7.914, 2.068, 6.261], [8.447, 5.785, 8.394], [2.76, 0.124, 5.521], [0.438, 2.083, 5.75], [7.866, 6.312, 9.811], [2.792, 8.955, 5.107], [7.74, 3.953, 13.227], [8.166, 7.888, 10.01], [6.06, 2.583, 10.532], [6.272, 6.101, 9.723], [10.018, 9.388, 11.708], [0.823, 3.657, 5.366], [2.716, 6.642, 11.393], [5.714, 1.069, 9.758], [5.12, 10.196, 12.238], [7.58, 2.674, 10.009], [1.274, 4.315, 12.496], [3.788, 9.513, 7.908], [1.086, 4.467, 7.816], [6.609, 2.054, 5.256], [2.963, 7.455, 5.938], [3.77, 6.102, 10.295], [4.731, 3.863, 5.631], [3.5, 1.493, 16.199], [4.902, 5.312, 9.464], [4.02, 1.155, 5.102], [8.744, 5.067, 12.619], [8.623, 6.444, 13.475], [5.538, 8.982, 10.316], [8.201, 5.135, 6.937], [9.337, 1.757, 5.508], [6.716, 5.608, 6.368], [7.814, 1.32, 13.797], [8.079, 3.522, 6.965], [2.84, 0.066, 7.14], [6.01, 0.874, 8.13], [5.129, 3.77, 9.999], [5.057, 2.26, 5.788], [9.622, 5.495, 6.167], [8.949, 1.781, 10.154], [4.528, 10.372, 10.657], [3.342, 8.028, 7.415], [1.396, 0.926, 5.06], [5.08, 5.308, 6.356], [7.718, 7.718, 13.855], [6.876, 2.616, 13.459], [7.493, 1.018, 7.451], [10.53, 0.509, 13.957], [10.205, 4.418, 12.826], [1.676, 6.366, 5.955], [1.553, 5.516, 11.429], [6.268, 9.122, 11.757], [9.992, 2.806, 9.458], [4.261, 6.503, 5.557], [3.445, 9.857, 9.471], [6.021, 2.382, 12.104], [0.707, 5.04, 6.304], [8.975, 9.29, 10.298], [0.707, 1.94, 7.332], [8.518, 9.128, 13.928], [5.08, 1.998, 7.401], [1.266, 0.533, 10.759], [9.229, 4.522, 23.577], [3.978, 10.012, 19.445], [6.032, 5.958, 17.406], [3.977, 1.935, 24.683], [7.477, 1.936, 24.685], [2.263, 10.03, 21.417], [5.726, 5.884, 25.058], [5.691, 8.842, 19.554], [7.591, 7.448, 19.223], [2.226, 7.271, 21.104], [9.148, 7.408, 21.236], [5.824, 3.498, 19.739], [0.473, 8.658, 23.301], [9.23, 3.079, 25.107], [3.977, 8.657, 23.298], [0.219, 5.044, 19.442], [3.955, 7.46, 19.202], [3.981, 5.936, 23.099], [5.758, 7.379, 21.044], [5.848, 2.679, 14.69], [7.471, 8.656, 23.3], [9.222, 9.77, 23.584], [7.475, 5.937, 23.099], [9.222, 0.636, 25.057], [3.956, 4.828, 19.539], [0.349, 6.31, 20.992], [5.725, 9.774, 23.587], [7.482, 3.407, 23.291], [2.226, 3.077, 25.101], [9.24, 8.9, 19.716], [5.69, 2.052, 21.168], [4.01, 0.795, 21.014], [0.502, 10.139, 19.553], [0.477, 5.938, 23.098], [5.73, 4.524, 23.576], [5.726, 0.639, 25.064], [0.474, 7.181, 24.687], [9.264, 10.101, 21.458], [3.976, 7.182, 24.687], [5.676, 10.037, 21.422], [9.221, 8.325, 25.112], [2.19, 4.666, 21.32], [7.481, 0.94, 20.971], [2.189, 4.594, 13.814], [9.107, 3.538, 19.648], [0.475, 1.934, 24.681], [2.225, 5.882, 25.054], [3.979, 3.406, 23.289], [2.225, 0.635, 25.054], [0.473, 0.687, 23.098], [1.741, 8.649, 17.551], [7.486, 6.192, 20.964], [7.472, 7.181, 24.688], [1.046, 6.068, 16.86], [0.5, 0.938, 21.026], [2.225, 9.769, 23.582], [2.209, 8.762, 19.566], [4.033, 6.296, 20.949], [2.186, 4.056, 18.057], [7.449, 2.312, 19.402], [5.714, 4.827, 21.412], [0.389, 7.611, 19.418], [3.983, 0.687, 23.1], [2.225, 8.324, 25.11], [3.997, 5.303, 17.378], [9.215, 4.816, 21.422], [7.473, 0.687, 23.101], [0.477, 3.407, 23.287], [5.722, 8.328, 25.116], [2.229, 4.521, 23.576], [9.226, 5.884, 25.056], [5.728, 3.081, 25.102], [5.193, 3.579, 17.742], [7.455, 4.787, 19.525], [2.378, 3.395, 19.941], [0.772, 2.556, 19.603], [5.011, 2.269, 16.317], [2.313, 2.095, 21.384], [3.808, 2.337, 19.515], [9.272, 2.064, 21.073], [1.035, 9.332, 10.633], [3.84, 4.204, 15.771], [5.265, 5.184, 13.753], [10.415, 8.834, 9.417], [7.457, 10.001, 19.605], [9.677, 3.591, 17.641], [0.504, 4.669, 17.699], [2.181, 8.142, 11.114], [3.8, 6.671, 15.833], [0.201, 7.869, 16.947], [8.992, 6.591, 17.136], [6.505, 7.882, 12.778], [9.319, 1.546, 11.716], [7.138, 7.483, 15.363], [1.7, 2.856, 11.962], [7.247, 7.234, 17.198], [6.019, 1.097, 17.053], [9.388, 8.984, 17.636], [3.694, 1.282, 11.063], [9.128, 0.204, 13.071], [3.724, 5.594, 14.345], [6.227, 8.686, 17.57]]}, "run_times": ["melt and quench of 2 cells with the learned potential PET-MAD, 64 runs (174 atoms): 2,269 to 6,109 s each on 4 vCPUs (AMD EPYC, Intel Xeon).", "r²SCAN relaxation, 127 runs (174 atoms): 127 to 1,361 s each on 16 vCPUs (AMD EPYC, Intel Xeon).", "HSE06 single point, 4 runs (174 atoms): 421 to 807 s each on 16 vCPUs (AMD EPYC, Intel Xeon)."]}